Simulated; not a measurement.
{"property": "formation energy and charge levels of a defect in a 2D semiconductor or insulator", "host": "monolayer antimonene (buckled honeycomb)", "formula": "Sb", "defect": "an adatom of Pt", "symbol": "Pt_ad", "series": ["Adatoms on monolayer antimonene, with what is put in changing", "Monolayers with Pt as an adatom, with the host changing"], "method": "Plane-wave PAW DFT in our DFT code, on a free-standing monolayer that repeats only in its plane, with no symmetry and no vibrations. r²SCAN+rVV10 made 90 rough relaxations in a cell of 24 sites at one k-point, from different sites, remade bonds, random moves and net spins, and from the lowest neutral shapes among 120 relaxations in a learned potential. The search had no starts from the learned potential PET-MAD. In 3,051 other cases its starts gave a neutral form over 0.1 eV (4% of a typical gap) below the other first starts' in 1.0%, and such a form of another defect in 2.4%. That test covered only neutral states. r²SCAN+rVV10 relaxed the lowest few at each charge in the main cell of 72 sites at Γ, and HSE06, which has no dispersion here, relaxed the lowest few of those, and each charge's shape at the next. r²SCAN+rVV10 also tried HSE06's lowest. rev-vdW-DF2 relaxed only r²SCAN+rVV10's lowest, or failing that HSE06's. Each of these three functionals has its own lattice, which is held. Forces were brought under 0.025 eV/Å. The charges from −2 to +2 were tried. The screened hybrid is a single point on HSE06's structure. It is r²SCAN with a share of exact exchange that follows the sheet's calculated screening, from 7% at short range to 100% at long range. Spin–orbit coupling is only in the values that name it, which are single points with any moment along the normal. Each listed charge's lowest state in the main cell was tested by our DFT code's search for lower electronic states. A charged cell is corrected to a lone defect by our own form of the dielectric-slab correction (after Komsa and others, Phys. Rev. X 4, 031044), with r²SCAN+rVV10's static polarisabilities and the far atoms' potentials.", "lab_check_and_known_error": "This kind missed its lab check for levels, sites and ionisation energies, and passed it for the type of doping. The levels were measured by tunnelling in Mo and W dichalcogenides on substrates, while these sheets are free, and are themselves uncertain by 0.1 to 0.35 eV. With spin–orbit shifts added, HSE06's one-electron levels missed 21 measured depths by 0.30 eV on average (14% of the gap, against a mark of 10%), mostly by being shallower, and ordered 87% of clearly different pairs rightly. Its charge transition levels missed 12 by 0.29 eV (15%), the screened hybrid's by 0.27 (14%), and both ordered only 55% rightly. HSE06 had the measured type of doping in 24 of 26 cases, and the site, shape or spin in 10 of 14, some of them measured on thicker crystals, and two hosts' ionisation energies missed by 3% on average. Before doubtful measurements were set aside those were 25 of 29, 10 of 15 and, for three hosts, 6%. No formation energy was checked against a measurement. In r²SCAN+rVV10, and mostly in Mo and W dichalcogenides, a cell about twice as large moved formation energies and levels by 0.02 eV on average (under 1% of the mean energy or gap), though a shallow carrier's can move by 0.2. In that functional VASP repeated 49 formation energies to 0.02 eV on average (0.7% of their mean size), and 99 levels to under 0.01 eV (0.3% of the gap). In 59 cases from across this kind, a search with three times the starts found an HSE06 state that was over 0.1 eV lower (4% of a typical gap) at 10 of 195 charges, by up to 0.85 eV, though at none in a Mo or W dichalcogenide.", "definitions": "A defect counts as named while its guests stay near their sites and no other atom leaves its own by most of a bond. Other defects of the same atoms, such as swaps, weren't searched in full. Charge transition levels are thermodynamic, between the lowest shapes and spins found at each charge, and include the weakly screened energy of charging a sheet in vacuum. Of the band gaps, only the screened hybrid's and G₀W₀'s have that energy too, so a level just beyond another method's edge (a negative depth) can be inside a free sheet's gap. The screened hybrid's depths can be a few tenths of an eV too large, as its gap is mostly wider than G₀W₀'s and lacks spin–orbit coupling. A substrate or a dielectric would narrow the gap, and make donors and acceptors shallower. A carrier spreads over the cell if its mean weight on the outer half of the atoms is over 60% of that on all. A charge that is only such a carrier isn't counted, and a method that doesn't hold a charge has no value for its levels. A defect that is positive at mid-gap acts as a donor, and one that is negative as an acceptor, while a neutral one may still be a deep trap. There two charges are given where a level lies within 0.1 eV, and a neutral defect's spread carrier counts as given up. The screening length is 2π times the in-plane polarisability. One-electron levels are Kohn–Sham eigenvalues above that method's valence band, aligned by the far atoms with no charge correction. They're among the ten bands on either side of the last filled one, less those that spread over the cell. Without spin or spin–orbit coupling each holds two electrons. HSE06's solid reservoirs have r²SCAN+rVV10's cells, which are scaled to its own minimum unless they hold layers, chains or molecules. In a limit that is rich in one of the host's elements, the monolayer sets the other's, and no further compound is considered. A method in which the monolayer is unstable against its elements has no such limits. Heights count from the bent sheet, and nearest atoms are in Å from the defect's middle, with z along the normal. Moments are Hirshfeld's. A small v is a vacancy.", "notes": ["HSE06 suits metals poorly, so its formation energies that rest on metallic Pt are less sure, though the levels don't rest on that. In HSE06, r²SCAN+rVV10 and rev-vdW-DF2 that metal has a cohesion of about 4.9, 6.1 and 5.9 eV an atom.", "Pt_ad(-2) bends or strains the whole cell, so its energy depends on the cell's size.", "In HSE06 the level to the charge +2 lies well inside the valence band, and isn't listed."], "host_values": {"lattice_constants_Å": {"HSE06": [4.08], "r²SCAN+rVV10": [4.071], "rev-vdW-DF2": [4.098]}, "bonds_in_HSE06_Å": {"Sb–Sb": [2.85]}, "band_gap_eV": {"HSE06": 1.8, "screened hybrid": 2.53, "r²SCAN+rVV10": 1.5, "rev-vdW-DF2": 1.22, "r²SCAN+rVV10 with spin–orbit coupling": 1.23, "G₀W₀ from r²SCAN, on HSE06's structure": 2.48}, "valence_band_from_the_vacuum_eV": {"HSE06": -5.24, "screened hybrid": -5.63, "r²SCAN+rVV10": -5.07, "rev-vdW-DF2": -4.96, "r²SCAN+rVV10 with spin–orbit coupling": -4.8}, "static_screening_length_in_r²SCAN+rVV10_Å": 31.1}, "states": [{"charge": 1, "method": "HSE06", "net_spin_μB": 1, "structure": "One Pt lies in the sheet's middle plane, in a hollow, with 6 Sb at 2.67 (×2), 2.70 (×2) and 2.72 (×2) Å. The sheet bends by 0.3 Å across the cell.", "largest_moments_μB": ["Sb 0.09", "Sb 0.09", "Pt 0.07", "Sb 0.06", "Sb 0.06"], "Bader_charges_e": ["Pt -0.88"], "charge_correction_eV": 0.58, "nearest_atoms": ["Pt 0.00 0.00 -0.01", "Sb 0.10 2.54 0.79", "Sb -2.27 1.17 -0.80", "Sb -0.05 -2.56 -0.80", "Sb 2.26 -1.23 0.79", "Sb 2.28 1.25 -0.80", "Sb -2.24 -1.31 0.79"]}, {"charge": 0, "method": "HSE06", "net_spin_μB": 0, "structure": "One Pt lies in the sheet's middle plane, in a hollow, with 6 Sb at 2.69 Å. The sheet bends by 0.5 Å across the cell.", "Bader_charges_e": ["Pt -0.87"], "nearest_atoms": ["Pt 0.00 0.00 0.00", "Sb 2.24 1.29 -0.77", "Sb -2.24 -1.29 0.76", "Sb 0.00 -2.59 -0.76", "Sb -2.24 1.29 -0.76", "Sb 0.00 2.59 0.75", "Sb 2.24 -1.29 0.75"]}, {"charge": -1, "method": "HSE06", "net_spin_μB": 1, "structure": "One Pt lies in the sheet's middle plane, in a hollow, with 6 Sb at 2.66 (×2), 2.71 (×2), 2.73 and 2.75 Å. Of the host's atoms, these have drawn apart: Sb–Sb from 2.85 to 3.83 Å. The sheet bends by 0.5 Å across the cell.", "largest_moments_μB": ["Sb 0.22", "Sb 0.20", "Pt 0.07"], "Bader_charges_e": ["Pt -0.89"], "charge_correction_eV": 0.6, "nearest_atoms": ["Pt 0.00 0.00 -0.05", "Sb -2.29 0.79 -1.16", "Sb 0.39 2.38 1.08", "Sb 2.33 1.20 -0.72", "Sb 2.19 -1.38 0.81", "Sb 0.04 -2.62 -0.84", "Sb -2.22 -1.44 0.69"], "next_states_found": [{"higher_by_eV": {"HSE06": 0.06}, "net_spin_μB": 1, "structure": "One Pt lies 0.59 Å from the sheet's middle plane, in line with a site of Sb on the sheet's far side along the normal, with 4 Sb at 2.51, 2.59 and 2.61 (×2) Å. Of the host's atoms, these have drawn apart: Sb–Sb from 2.85 to 4.79 Å. The sheet bends by 0.6 Å across the cell."}]}, {"charge": -2, "method": "HSE06", "net_spin_μB": 0, "structure": "One Sb lies 0.82 Å outwards and 0.97 Å sideways from a site of Sb, with 1 Pt at 2.53 Å and 4 Sb at 3.19 Å. From it, that site's other neighbours are 1 Sb at 4.92 Å. One Pt lies 1.24 Å inwards and 0.29 Å sideways from a site of Sb, with 4 Sb at 2.53 and 2.59 (×3) Å. The sheet bends by 0.7 Å across the cell.", "Bader_charges_e": ["Sb +0.05", "Pt -0.95"], "charge_correction_eV": 2.42, "nearest_atoms": ["Sb 0.54 -0.31 -1.39", "Pt -0.54 0.31 0.81", "Sb 1.81 1.38 0.99", "Sb -0.29 -2.25 0.99", "Sb -2.55 1.47 1.98", "Sb 1.66 -3.25 -0.85", "Sb 3.65 0.19 -0.84", "Sb -2.34 3.51 0.01", "Sb -4.21 0.27 0.01", "Sb -2.40 -3.32 -0.57", "Sb 1.67 3.74 -0.57", "Sb 3.77 -2.18 0.70"], "next_states_found": [{"higher_by_eV": {"HSE06": 0.03}, "net_spin_μB": 0, "structure": "One Pt lies in the sheet's middle plane, in a hollow, with 6 Sb at 2.68 (×4) and 2.96 (×2) Å. Of the host's atoms, these have drawn apart: Sb–Sb from 2.85 to 3.93 Å (×2). The sheet bends by 1.5 Å across the cell."}]}], "lowest_neutral_shapes_of_the_search": [{"method": "r²SCAN+rVV10, roughly, in the small cell", "above_the_lowest_eV": 0.0, "net_spin_μB": 0, "structure": "One Pt lies in the sheet's middle plane, in a hollow, with 6 Sb at 2.66 (×3), 2.68 (×2) and 2.70 Å."}, {"method": "r²SCAN+rVV10, roughly, in the small cell", "above_the_lowest_eV": 0.6, "net_spin_μB": 0, "structure": "One Pt lies 0.72 Å beyond the sheet's outer plane of atoms, in line with a site of Sb on the sheet's far side along the normal, with 4 Sb at 2.52 (×2) and 2.69 (×2) Å. Of the host's atoms, these have drawn apart: Sb–Sb from 2.86 to 3.52 Å."}, {"method": "r²SCAN+rVV10, roughly, in the small cell", "above_the_lowest_eV": 1.17, "net_spin_μB": 0, "structure": "One Pt lies 1.27 Å beyond the sheet's outer plane of atoms, in a hollow, with 3 Sb at 2.56 and 2.60 (×2) Å. The sheet bends by 0.2 Å across the cell."}], "run_times": ["r²SCAN+rVV10 single point in our DFT code (24 atoms): 11 s on 4 vCPUs (AMD EPYC).", "r²SCAN+rVV10 rough relaxations of the search, up to eight in turn, in our DFT code, 18 runs (25 atoms): 91 to 876 s each on 4 vCPUs (AMD EPYC 9755).", "relaxations with a learned potential, and not DFT (25 atoms): 3 s on one shared H100.", "r²SCAN+rVV10 single point in our DFT code, 7 runs (72 to 73 atoms): 57 to 278 s each on 16 vCPUs (AMD EPYC, AMD EPYC 9755, Intel Xeon).", "r²SCAN+rVV10 relaxation in our DFT code, 11 runs (73 atoms): 275 to 885 s each on 16 vCPUs (AMD EPYC 9755, Intel Xeon 6975P-C).", "HSE06 single point in our DFT code (72 atoms): 15 s on one H200.", "HSE06 relaxation in our DFT code, 16 runs (73 atoms): 14 to 47 s each on one H100.", "HSE06 search for a lower electronic state in our DFT code, 7 runs (73 atoms): 31 to 54 s each on one H100.", "r²SCAN+rVV10 search for a lower electronic state in our DFT code, in which at least one calculation stopped for want of memory, 2 runs (73 atoms): 362 to 451 s each on 16 vCPUs (AMD EPYC 9755).", "r²SCAN+rVV10 search for a lower electronic state in our DFT code, 2 runs (73 atoms): 21 to 43 s each on one H100.", "screened hybrid single point in our DFT code (72 atoms): 38 s on one H200.", "screened hybrid single point with a search for a lower electronic state in our DFT code, 5 runs (73 atoms): 67 to 161 s each on one H100.", "rev-vdW-DF2 single point in our DFT code (72 atoms): 29 s on 16 vCPUs (AMD EPYC).", "rev-vdW-DF2 relaxation with a search for a lower electronic state in our DFT code, 5 runs (73 atoms): 125 to 741 s each on 16 vCPUs (AMD EPYC 9755).", "r²SCAN+rVV10 spin–orbit single point in our DFT code (72 atoms): 11 s on one H200.", "r²SCAN+rVV10 spin–orbit single point with a search for a lower electronic state in our DFT code, 5 runs (73 atoms): 20 to 41 s each on one H100.", "r²SCAN+rVV10 search for a lower electronic state in our DFT code, 4 runs (73 atoms): 550 to 871 s each on 16 vCPUs (AMD EPYC 9755)."]}